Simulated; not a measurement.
{"formula": "SrCrTcO6", "space_group": "P312", "property": "magnetic ground state among collinear orders", "method": {"name": "r²SCAN", "program": "dft", "known_error": "On oxides and halides that come out as metals without a U in our tests, it told rightly whether a magnet has a net moment or is an antiferromagnet in 25 of 44, and gave moments to 32 of 38 that have no magnetic order. Its competing phases and elements may have used any of our builds. Put on one zero, their energies agreed within 0.13 meV per atom in nine of ten, but about one magnetic run in fifty ended in another state."}, "notes": ["The moments are spins alone, and a site's is that within a sphere whose radius is about 0.4 of its atom's shortest bond. That holds only a third to three quarters of a 4d or 5d ion's spin.", "The polarisation is averaged over about 0.1 eV.", "Without a U, r²SCAN can turn an insulating oxide or halide with moments into a metal.", "r²SCAN can give a metal moments that are too large, or that the real one lacks, and can choose the wrong order."], "caution": "Some of these results are doubtful; see the notes after them.", "values": {"magnetic_order": "ferromagnetic", "kind_of_order_is_decided_in_this_method": false, "net_moment_μB_per_formula_unit": 3.0, "magnetisation_T": 0.29, "site_moments_μB": {"Cr": 2.03, "Tc": 0.43}, "spin_polarisation_at_fermi_level_percent": 100, "whole_band_gap_of_the_insulating_spin_eV": 2.26, "list_of_orders": [{"order": "parallel spins", "energy_meV_per_magnetic_atom": 0}, {"order": "spins opposed in none of the Cr–Cr pairs at 5.11 Å and all at 5.28 Å", "energy_meV_per_magnetic_atom": 1.4}, {"order": "spins opposed in 2/3 of the Cr–Cr pairs at 5.11 Å and none at 5.28 Å (0.1 μB on Tc)", "energy_meV_per_magnetic_atom": 6.7}, {"order": "spins opposed in 2/3 of the Cr–Cr pairs at 5.11 Å and all at 5.28 Å (0.1 μB on Tc)", "energy_meV_per_magnetic_atom": 6.7}]}, "structure": {"cell": {"a": 5.11, "c": 5.279}, "sites": [["Sr", "1a", 0, 0, 0], ["Cr", "1d", "1/3", "2/3", 0.5], ["Tc", "1f", "2/3", "1/3", 0.5], ["O", "6l", 0.3878, 0.0053, 0.6994]], "relaxed_in": "r²SCAN", "starting_structure": "a calculated one from the Alexandria database"}, "ground_state": {"method": "r²SCAN", "program": "dft", "energy_above_hull_meV_per_atom": 93}, "notes_on_the_results": {"notes": ["By their coarse meshes of k-points, the list's energies can be several meV off.", "The magnetic order is undecided, since the lowest states are too close to rank with confidence. One of them has opposed spins and no net moment, and the values are for another.", "This is the lowest state found from 14 collinear starts. The list's distances and energies, per Cr or Tc atom, are from rougher runs with fewer k-points, on the structure relaxed from parallel spins. With the full k-points, and relaxed only where that promised a gain, the best other state lies 1.6 meV per Cr or Tc atom higher. The list leaves out the state without moments, which lies at +716.", "The Cr and Tc ions lie on a symmetry axis and, by a rough count from the net moment, may have their d level partly filled, and no run started from a Jahn–Teller distortion that alternates from ion to ion. So r²SCAN could have missed a gap that needs such a distortion, or an order of the orbitals or charges.", "It is a half-metal, with its gap in the minority spin."]}}